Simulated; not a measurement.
{"formula": "Pt2IrTe6", "space_group": "C2/m", "property": "Bader charges", "method": {"name": "r²SCAN+rVV10, with Bader's analysis of the density", "program": "our DFT code", "known_error": "In our tests on over 100 crystals, our DFT code's and VASP's mean charges of an element differed by 0.01 e in the median, and by about 0.3 e at most, in perchlorates, where our DFT code's match a calculation with all the electrons."}, "notes": ["A Bader charge is not an oxidation state: in a salt it's usually smaller, and in an alloy it also counts how the atoms share the space.", "Our own script averages the atoms' charges, and gives any maximum of the density on a bond between two like atoms of a non-metal or metalloid to those atoms.", "Electrons between the atoms, as in an electride, count as an atom's unless the density has a maximum there.", "The values leave out spin–orbit coupling."], "values": {"mean_charges_e": {"Pt": -0.45, "Ir": -0.37, "Te": 0.21}, "mean_basin_volumes_Å3": {"Pt": 20.5, "Ir": 20.1, "Te": 30.0}}, "structure": {"cell": {"a": 12.007, "b": 3.968, "c": 10.983, "beta": 112.68}, "sites": [["Pt", "4i", 0.3334, 0, 0.6665], ["Ir", "2a", 0, 0, 0], ["Te", "4i", 0.005, 0, 0.2427], ["Te", "4i", 0.3283, 0, 0.4192], ["Te", "4i", 0.3409, 0, 0.9142]], "relaxed_in": "r²SCAN+rVV10", "starting_structure": "a calculated one from the Alexandria database"}, "ground_state": {"method": "r²SCAN+rVV10", "program": "our DFT code", "energy_above_hull_meV_per_atom": 57, "magnetic_order": "none"}, "notes_on_the_results": {"notes": ["The remaining notes are on the crystal's structure and ground state.", "The crystal lies 57 meV per atom above another structure of this formula, one built by analogy with a form of PdPt₂Te₆, in space group P-31m."]}, "run_times": {"this_property": ["Our DFT code, r²SCAN+rVV10 single point with Bader charges (9 atoms, 432 k-points): 21 s on 16 vCPUs (Intel Xeon)."]}}